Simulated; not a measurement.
{"formula": "LaY4Rh5", "space_group": "P4/mmm", "property": "relaxed structure and formation energy", "method": {"name": "r²SCAN", "program": "dft", "known_error": "On alloys and other crystals with few anions or none in our tests, it missed measured formation enthalpies by 0.05 eV per atom and volumes by 1.5% on average. Its competing phases and elements may have used any of our builds. Put on one zero, their energies agreed within 0.13 meV per atom in nine of ten, but about one magnetic run in fifty ended in another state."}, "notes": ["A learned potential took the relaxation's first steps, and DFT finished it. No distortion of lower symmetry was looked for, except any that an order of spins or orbitals brings, so the crystal may be unstable against one.", "The hull is built from a list of measured and predicted phases of these elements, in the same method. Most of those were relaxed by a learned potential and then loosely by DFT, which in a few left the potential's cell as it was.", "In our tests the cohesive energies of 22 transition metals missed by 0.4 eV per atom on average, and a compound carries its elements' errors in proportion.", "The states at the Fermi level are averaged over about 0.1 eV.", "A label such as Y1 counts that element's sites, in the structure's order.", "The formation energy is relative to double hcp La, hcp Y (ferromagnetic in r²SCAN, unlike the real metal; the moments lower that metal by about 40 meV per Y atom) and fcc Rh.", "Our list of phases has no other structure of this formula, so none was compared."], "structure": {"cell": {"a": 3.423, "c": 17.508}, "sites": [["La", "1a", 0, 0, 0], ["Y", "2g", 0, 0, 0.2054], ["Y", "2g", 0, 0, 0.4019], ["Rh", "1d", 0.5, 0.5, 0.5], ["Rh", "2h", 0.5, 0.5, 0.1103], ["Rh", "2h", 0.5, 0.5, 0.3043]], "relaxed_in": "r²SCAN", "before_relaxation": {"source": "a calculated one from the Alexandria database", "space_group": "P4/mmm", "cell": {"a": 3.427, "c": 17.757}, "sites": [["La", "1a", 0, 0, 0], ["Y", "2g", 0, 0, 0.2054], ["Y", "2g", 0, 0, 0.4019], ["Rh", "1d", 0.5, 0.5, 0.5], ["Rh", "2h", 0.5, 0.5, 0.1088], ["Rh", "2h", 0.5, 0.5, 0.304]]}}, "values": {"formation_energy_eV_per_atom": -0.82, "energy_above_hull_meV_per_atom": 42, "cohesive_energy_eV_per_atom": 5.58, "band_gap_eV": 0.0, "states_at_fermi_level_per_eV_per_atom": 0.45, "unenhanced_sommerfeld_coefficient_mJ_per_K2_per_mol_of_atoms": 1.07, "density_g_per_cm3": 8.17, "volume_Å3_per_atom": 20.51, "magnetic_order": "none", "dimensions_of_bonding": 3, "is_polar": false, "nearest_neighbours_Å": {"Y–Rh": 2.94, "La–Rh": 3.1}, "neighbours": {"La": "8 Rh at 3.10 Å, 4 La at 3.42 Å and 2 Y at 3.60 Å", "Y1": "8 Rh (4 at 2.94 and 4 at 2.98 Å), 5 Y (4 at 3.42 and 1 at 3.44 Å) and 1 La at 3.60 Å", "Y2": "8 Rh (4 at 2.96 and 4 at 2.97 Å) and 6 Y (4 at 3.42, 1 at 3.43 and 1 at 3.44 Å)", "Rh1": "8 Y at 2.97 Å and 6 Rh (4 at 3.42 and 2 at 3.43 Å)", "Rh2": "4 Y at 2.94 Å, 4 La at 3.10 Å and 5 Rh (1 at 3.40 and 4 at 3.42 Å)", "Rh3": "8 Y (4 at 2.96 and 4 at 2.98 Å) and 6 Rh (1 at 3.40, 4 at 3.42 and 1 at 3.43 Å)"}, "lowest_mixture_of_other_formulas": [{"formula": "YRh", "space_group": "Pm-3m", "share_of_atoms": 0.8, "formation_energy_eV_per_atom": -0.874, "structure_is_from": "the Materials Project"}, {"formula": "LaRh", "space_group": "P6_3/mmc", "share_of_atoms": 0.2, "formation_energy_eV_per_atom": -0.812, "structure_is_from": "Alexandria"}], "energy_above_that_mixture_meV_per_atom": 42}, "notes_on_the_results": {"notes": ["No lower state came from starting with parallel or opposed spins."]}, "run_times": {"relaxation_and_ground_state": ["The learned potential PET-MAD, first guess at the structure, which DFT may not use (10 atoms): 11 s on 4 vCPUs (AMD EPYC).", "r²SCAN single point, 12 runs: from 10 s (10 atoms, 200 k-points, light settings) to 31 s (20 atoms, 81 k-points, spin-polarised, light settings) on 4 vCPUs (AMD EPYC), summing to 4.1 min.", "r²SCAN single point (20 atoms, 100 k-points, spin-polarised, light settings): 13 s on 16 vCPUs (AMD EPYC).", "r²SCAN relaxation (10 atoms, 256 k-points, 5 steps): 9 s on 16 vCPUs (AMD EPYC).", "r²SCAN single point with band energies (10 atoms, 256 k-points, bands at 126 k-points): 10 s on 16 vCPUs (AMD EPYC).", "Together these used 26 vCPU-minutes."]}}